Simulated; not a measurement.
{"formula": "NaV5S8", "space_group": "Cm", "property": "Bader charges", "method": {"name": "r²SCAN, with Bader's analysis of the density", "program": "our DFT code", "known_error": "In our tests on over 100 crystals, our DFT code's and VASP's mean charges of an element differed by 0.01 e in the median, and by about 0.3 e at most, in perchlorates, where our DFT code's match a calculation with all the electrons."}, "notes": ["Sites are numbered by element in the order of the structure's list, and are given only where an element's atoms differ by 0.05 e or more.", "A Bader charge is not an oxidation state: in a salt it's usually smaller, and in an alloy it also counts how the atoms share the space.", "Our own script averages the atoms' charges, and gives any maximum of the density on a bond between two like atoms of a non-metal or metalloid to those atoms.", "The remaining notes are on the crystal's structure and ground state.", "r²SCAN can choose the wrong magnetic order, or give one to a crystal that really has none."], "caution": "The crystal's structure or ground state is in some doubt; see the notes after the results.", "structure": {"cell": {"a": 17.712, "b": 3.488, "c": 8.46, "beta": 106.18}, "sites": [["Na", "2a", 0, 0, 0], ["V", "2a", 0.1349, 0, 0.4676], ["V", "2a", 0.191, 0, 0.8474], ["V", "2a", 0.4748, 0, 0.5054], ["V", "2a", 0.7689, 0, 0.1481], ["V", "2a", 0.8336, 0, 0.528], ["S", "2a", 0.0576, 0, 0.6551], ["S", "2a", 0.2455, 0, 0.344], ["S", "2a", 0.3176, 0, 0.0107], ["S", "2a", 0.4026, 0, 0.7015], ["S", "2a", 0.5593, 0, 0.3074], ["S", "2a", 0.6418, 0, 0.9858], ["S", "2a", 0.7206, 0, 0.656], ["S", "2a", 0.9045, 0, 0.3372]], "relaxed_in": "r²SCAN", "starting_structure": "a calculated one from the Alexandria database"}, "values": {"mean_charges_e": {"Na": 0.9, "V": 1.5, "S": -1.05}, "charges_of_unlike_sites_e": {"S1": -1.06, "S2": -1.12, "S3": -0.96, "S4": -1.05, "S5": -1.08, "S6": -1.03, "S7": -1.11, "S8": -1.02}, "mean_basin_volumes_Å3": {"Na": 10.9, "V": 9.5, "S": 24.1}}, "ground_state": {"method": "r²SCAN", "program": "our DFT code", "energy_above_hull_meV_per_atom": 14, "magnetic_order": "ferrimagnetic"}, "notes_on_the_results": {"notes": ["The remaining notes are on the crystal's structure and ground state.", "The crystal's relaxation began in space group C2/m with 14 atoms in the primitive cell, and didn't keep that symmetry.", "Against the structure on which the magnetic orders were first compared, the lowest one's relaxation strains the crystal by up to 1.5% and shifts atoms by up to 0.32 Å.", "Without a U, the gap in r²SCAN of a compound with moments on an open d shell can be several times too narrow."]}, "run_times": {"this_property": ["Our DFT code, r²SCAN single point with Bader charges (14 atoms, 192 k-points, spin-polarised): 75 s on 16 vCPUs (Intel Xeon)."]}}